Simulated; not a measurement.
{"formula": "Ce2CdN2Te2", "space_group": "P4_2/nmc", "property": "orbital make-up of the electronic states", "method": {"name": "r²SCAN, with Löwdin's projections of the states", "program": "our DFT code", "known_error": "In our tests on 61 crystals, our DFT code and VASP agreed within 0.05 eV on a centre and 1 point on a share nine times in ten, but another choice of orbitals often changes a share by 10 to 60% of itself, and typically moves a centre by 0.1 eV, or by 0.3 for an early metal's d and 0.7 for a metal's p."}, "notes": ["Our DFT code projects the states on free atoms' orbitals, made orthogonal by Löwdin's method, and our own script averages over energy, so counts and shares are approximate.", "A shell's centre is the mean energy of the middle 80% of its filled states, over all its element's atoms, and its marks are the means around their 10% and 90% points. Its count includes its share of the bonds, so a formally empty shell has one too.", "What a shell has below the lowest energy that is counted, as in the 2s bands of N, O and F, is left out, so its count can be short.", "In our tests against measurement (in arXiv:1505.05245 and arXiv:2007.11150), r²SCAN put the d states of Zn and Cd 1.6 to 3.2 eV too high.", "Energies are from the valence-band top, and states are counted down to −12 eV, or −17 for Cd 4d and Te 5s. A shell may have gaps between its marks, so its centre is a mean and needn't be a level. Weight in a distant band can pull a mark far out, and the centre too.", "The shares of the highest filled and the lowest empty state are means over any states that are degenerate with them. Those within 0.3 eV can differ, since a flatter band nearby can outweigh that state.", "The rest of the states lies in shells that aren't named, such as most elements' outer s, or in no orbital, as between the atoms. Most metals' empty p shells aren't projected on, so their neighbours' counts and shares take in part of that weight.", "The d shell of Ce is wide enough to take in part of the neighbours' states, so its weight in the filled states can be too high.", "These states are calculated without spin–orbit coupling, which would split Ce 4f and Te 5p.", "The remaining notes are on the crystal's structure and ground state.", "With spin–orbit coupling a gap in r²SCAN is usually too narrow, so it needn't be nearer the real one than the gap without."], "caution": "The crystal's structure or ground state is in some doubt; see the notes after the results.", "structure": {"origin_choice": 2, "cell": {"a": 4.075, "c": 19.895}, "sites": [["Ce", "4d", 0.25, 0.25, 0.0542], ["Cd", "2a", 0.75, 0.25, 0.75], ["N", "4c", 0.75, 0.25, 0.5006], ["Te", "4d", 0.25, 0.25, 0.3481]], "relaxed_in": "r²SCAN", "starting_structure": "a calculated one, made by putting other elements into a structure from the Materials Project or the Crystallography Open Database and relaxing it with the learned potential PET-OMat"}, "values": {"filled_shells": {"Ce 5d": {"electrons_per_atom": 1.8, "centre_eV": -3.02, "lower_mark_eV": -8.1, "upper_mark_eV": -1.7}, "Ce 4f": {"electrons_per_atom": 1.0, "centre_eV": -1.55, "lower_mark_eV": -2.8, "upper_mark_eV": -0.6}, "Cd 4d": {"electrons_per_atom": 10.0, "centre_eV": -8.78, "lower_mark_eV": -9.2, "upper_mark_eV": -8.5}, "N 2p": {"electrons_per_atom": 3.7, "centre_eV": -2.37, "lower_mark_eV": -3.4, "upper_mark_eV": -1.2}, "Te 5s": {"electrons_per_atom": 1.8, "centre_eV": -10.83, "lower_mark_eV": -11.2, "upper_mark_eV": -8.0}, "Te 5p": {"electrons_per_atom": 4.8, "centre_eV": -2.13, "lower_mark_eV": -4.2, "upper_mark_eV": -0.7}}, "shares_within_0.3_eV_of_the_valence_band_top_percent": {"Te 5p": 67, "Ce 4f": 21, "N 2p": 7, "Ce 5d": 2, "Cd 4d": 1, "the rest": 2}, "shares_within_0.3_eV_of_the_conduction_band_bottom_percent": {"Ce 4f": 97, "Ce 5d": 1, "Te 5p": 1, "the rest": 1}, "shares_of_the_highest_filled_state_percent": {"Te 5p": 65, "Ce 4f": 22, "N 2p": 9, "Ce 5d": 1, "Cd 4d": 1, "the rest": 1}, "shares_of_the_lowest_empty_state_percent": {"Ce 4f": 99, "Ce 5d": 1}}, "ground_state": {"method": "r²SCAN", "program": "our DFT code", "energy_above_hull_meV_per_atom": 45, "magnetic_order": "none"}, "notes_on_the_results": {"notes": ["The remaining notes are on the crystal's structure and ground state.", "Without spin–orbit coupling, a narrow gap in r²SCAN of a compound of Sb, Te, Hg or Tl can be too wide as well as too narrow."]}, "run_times": {"this_property": ["Our DFT code, r²SCAN single point with density of states (14 atoms, 147 k-points, 588-point k-mesh for the density of states): 50 s on 16 vCPUs (Intel Xeon)."]}}